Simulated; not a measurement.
{"formula": "Mg4TeSe3", "space_group": "R3m", "property": "point defect", "of": {"defect": "Li on Mg's site", "site": ["Mg", "3a", 0, 0, 0.7467]}, "method": {"name": "HSE06 supercell at one k-point, with the atoms held where r²SCAN+rVV10 left them after a search in PBEsol, and corrected for its size", "program": "VASP 6.6.1, with our DFT code for the band gap and the permittivities, and pydefect 0.10.1 for the correction", "known_error": "Only two deep acceptors' levels were checked, which were 0.06 and 0.13 eV deeper than measured."}, "notes": ["Only the nearest neighbours are listed, so longer bonds may be left out.", "The remaining notes are on the crystal's structure and ground state.", "The gap in r²SCAN+rVV10 is typically 20 to 30% too narrow, by our tests.", "With spin–orbit coupling a gap in r²SCAN+rVV10 is usually too narrow, so it needn't be nearer the real one than the gap without."], "caution": "Some of these results are doubtful; see the notes after them.", "structure": {"cell": {"a": 4.278, "c": 42.023}, "sites": [["Mg", "3a", 0, 0, 0], ["Mg", "3a", 0, 0, 0.2403], ["Mg", "3a", 0, 0, 0.4936], ["Mg", "3a", 0, 0, 0.7467], ["Te", "3a", 0, 0, 0.3065], ["Se", "3a", 0, 0, 0.0611], ["Se", "3a", 0, 0, 0.5547], ["Se", "3a", 0, 0, 0.8078]], "relaxed_in": "r²SCAN+rVV10", "starting_structure": "a calculated one, made by putting other elements into a structure from the Materials Project or the Crystallography Open Database and relaxing it with the learned potential PET-OMat"}, "values": {"host_band_gap_eV": 2.46, "stable_charges": [0, -1], "further_charges_may_be_stable": true, "transition_levels": [{"charges": "0/-1", "above_valence_band_eV": null, "below_conduction_band_eV": null}]}, "ground_state": {"method": "r²SCAN+rVV10", "program": "our DFT code", "energy_above_hull_meV_per_atom": 37, "magnetic_order": "none"}, "notes_on_the_results": {"notes": ["Charges from +1 to −1 were calculated, in a supercell of 56 atoms whose images lie 11.3 Å apart. There, at one mean-value k-point, away from Γ, VASP relaxed twelve defect structures with PBEsol, and then, with r²SCAN+rVV10, the best at each charge that the defect held. A relaxation stops, often at its first step in the second functional, once it is predicted to gain under 4 meV more in the first or 8 meV in the second, and that gain is counted. One that runs out of steps may have up to 50 meV left. The size correction (after Kumagai and Oba) uses a static permittivity of 6.9. Of three sites it is on the one that is lowest at a charge of −1, by 0.04 and 0.04 eV in PBEsol. Its other charges were started only there, and on another site its levels may differ. Of the four sites that Mg has, only three were calculated.", "VASP then ran HSE06 on two of the defect's structures and on the perfect cell, with the atoms held. Those are the states that were stable in r²SCAN or might become so, and the hybrid hasn't tested any other charge. The valence-band top is the perfect cell's highest level, moved by r²SCAN's step from its k-point to the true top, and the gap of 2.5 eV is HSE06's by our DFT code. These values leave out spin–orbit coupling, which narrows the ground state's gap by 0.27 eV.", "As the Fermi level rises through the gap, the defect's charge goes from 0 to −1. (0/−1) isn't settled: at a charge of 0, no state was found that holds its hole, but with a calculated band mass of 0.95 free-electron masses that would be bound too tightly for a hydrogen-like model. It isn't known whether the defect can turn positive.", "Counting from the valence-band top, the study from r²SCAN+rVV10's energies, in the same gap, has (0/−1) not settled.", "At a charge of −1, it has 4 Se at 2.54 to 2.60 Å, where Mg had 4 Se at 2.57 to 2.60 Å.", "In HSE06 some of the charge is in a band at a charge of 0, so that state is left out.", "These further numbers aren't settled. A state at a charge of 0 isn't counted, since some of the charge is in a band. If it is counted, then by HSE06's own states, at 0 and −1, (0/−1) lies 0.20 eV above the valence-band top. The energy of so spread a hole depends on the cell. At its one k-point, the perfect crystal's highest filled level lies 0.13 eV below the valence-band top, and the hole gains up to 0.08 eV by exchange with itself.", "HSE06 often makes so wide a gap too narrow, by a few tenths of an eV or, in the widest, by over 2 eV, so levels may lie further from one edge or both than is given, and one just inside the true gap may be missed."]}, "run_times": {"this_property": ["Our DFT code, r²SCAN single point, 2 runs (8 atoms): 5 s (49 k-points) and 6 s (196 k-points) on 4 vCPUs (AMD EPYC 9R45).", "Our DFT code, r²SCAN single point with band energies, 3 runs (8 atoms): from 6 s (49 k-points, bands at 8 k-points) to 15 s (49 k-points, bands at 41 k-points) on 4 vCPUs, summing to 30 s.", "Our DFT code, HSE06 single point with band energies (8 atoms, 49 k-points, bands at 1 k-point): 48 s on 16 vCPUs (Intel Xeon).", "Our DFT code, r²SCAN DFPT Γ-point phonons, permittivity and Born charges with their ground state (8 atoms, 100 k-points, further k-points of its own for the field's response): 5 s on one H100 GPU.", "pydefect, finite-size charge corrections, 15 runs: 2 to 3 s each on 4 vCPUs, summing to 33 s.", "Its runs, timed or not, include those on the perfect crystal, and the semilocal search for the defect's structures."]}}